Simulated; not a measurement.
{"formula": "Y3Pd20Ge6", "space_group": "Fm-3m", "property": "orbital make-up of the electronic states", "method": {"name": "r²SCAN, with Löwdin's projections of the states", "program": "our DFT code", "known_error": "In our tests on 61 crystals, our DFT code and VASP agreed within 0.05 eV on a centre and 1 point on a share nine times in ten, but another choice of orbitals often changes a share by 10 to 60% of itself, and typically moves a centre by 0.1 eV, or by 0.3 for an early metal's d and 0.7 for a metal's p."}, "notes": ["Our DFT code projects the states on free atoms' orbitals, made orthogonal by Löwdin's method, and our own script averages over energy, so counts and shares are approximate.", "A shell's centre is the mean energy of the middle 80% of its filled states, over all its element's atoms, and its marks are the means around their 10% and 90% points. Its count includes its share of the bonds, so a formally empty shell has one too.", "Energies are from the Fermi level, and states are counted down to −12 eV, or −17 for Y 4d, Ge 4s and Ge 4p. A shell may have gaps between its marks, so its centre is a mean and needn't be a level. Weight in a distant band can pull a mark far out, and the centre too.", "Densities of states are of both spins, and are converged to about 5%, except beside narrow peaks and in dips. Those at the Fermi level are averaged over about 0.1 eV, so beside a steep edge they take in its tail.", "The rest of the states lies in shells that aren't named, such as most elements' outer s, or in no orbital, as between the atoms. Most metals' empty p shells aren't projected on, so their neighbours' counts and shares take in part of that weight.", "The d shell of Y is wide enough to take in part of the neighbours' states, so its weight in the filled states and at the Fermi level can be too high."], "values": {"filled_shells": {"Y 4d": {"electrons_per_atom": 1.8, "centre_eV": -2.92, "lower_mark_eV": -5.5, "upper_mark_eV": -0.5}, "Pd 4d": {"electrons_per_atom": 9.3, "centre_eV": -3.11, "lower_mark_eV": -4.9, "upper_mark_eV": -1.5}, "Ge 4s": {"electrons_per_atom": 1.3, "centre_eV": -9.95, "lower_mark_eV": -10.8, "upper_mark_eV": -4.5}, "Ge 4p": {"electrons_per_atom": 2.8, "centre_eV": -4.25, "lower_mark_eV": -6.1, "upper_mark_eV": -0.7}}, "states_at_the_fermi_level_per_eV_per_atom": 0.38, "mean_states_per_eV_per_atom_in_ranges_from_the_fermi_level": {"−1.5 to 0 eV": 0.64, "−0.3 to 0 eV": 0.42, "0 to 0.3 eV": 0.3, "0 to 1.5 eV": 0.35}, "shares_at_the_fermi_level_percent": {"Pd 4d": 41, "Ge 4p": 26, "Y 4d": 11, "Ge 4s": 2, "the rest": 21}, "states_at_the_fermi_level_per_eV_per_atom_of_its_element": {"Y 4d": 0.41, "Pd 4d": 0.22, "Ge 4s": 0.03, "Ge 4p": 0.48}}, "structure": {"cell": {"a": 12.403}, "sites": [["Y", "4a", 0, 0, 0], ["Y", "8c", 0.25, 0.25, 0.25], ["Pd", "32f", 0.3818, 0.3818, 0.3818], ["Pd", "48h", 0, 0.1738, 0.1738], ["Ge", "24e", 0.2677, 0, 0]], "relaxed_in": "r²SCAN", "starting_structure": "a calculated one from the Alexandria database"}, "ground_state": {"method": "r²SCAN", "program": "our DFT code", "energy_above_hull_meV_per_atom": 11, "magnetic_order": "none"}, "notes_on_the_results": {"notes": ["Within 1.5 eV of the Fermi level the density of states, per eV and atom and averaged over about 0.1 eV, is highest (1.68) at −1.45 eV. Within 1.5 eV of the Fermi level it is lowest (0.25) at +0.40 eV."]}, "run_times": {"this_property": ["Our DFT code, r²SCAN single point with density of states (29 atoms, 5×5×5 k-mesh, 9×9×9 k-mesh for the density of states): 68 s on 16 vCPUs (Intel Xeon)."]}}